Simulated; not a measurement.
{"formula": "CaMg2In4", "space_group": "I4/mmm", "property": "Bader charges", "method": {"name": "r²SCAN, with Bader's analysis of the density", "program": "our DFT code", "known_error": "In our tests on over 100 crystals, our DFT code's and VASP's mean charges of an element differed by 0.01 e in the median, and by about 0.3 e at most, in perchlorates, where our DFT code's match a calculation with all the electrons."}, "notes": ["A Bader charge is not an oxidation state: in a salt it's usually smaller, and in an alloy it also counts how the atoms share the space.", "Our own script averages the atoms' charges, and gives any maximum of the density on a bond between two like atoms of a non-metal or metalloid to those atoms.", "Electrons between the atoms, as in an electride, count as an atom's unless the density has a maximum there."], "structure": {"cell": {"a": 7.687, "c": 5.903}, "sites": [["Ca", "2a", 0, 0, 0], ["Mg", "4d", 0, 0.5, 0.25], ["In", "8h", 0.3011, 0.3011, 0]], "relaxed_in": "r²SCAN", "starting_structure": "a calculated one from the Alexandria database"}, "values": {"mean_charges_e": {"Ca": 1.37, "Mg": 1.43, "In": -1.06}, "mean_basin_volumes_Å3": {"Ca": 16.1, "Mg": 8.2, "In": 35.5}}, "ground_state": {"method": "r²SCAN", "program": "our DFT code", "energy_above_hull_meV_per_atom": 65, "magnetic_order": "none"}, "run_times": {"this_property": ["Our DFT code, r²SCAN single point with Bader charges (7 atoms, 500 k-points): 13 s on 4 vCPUs (AMD EPYC)."]}}